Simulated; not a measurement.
{"formula": "CaLaSn4", "space_group": "Cmcm", "property": "plasma frequency and Fermi velocity", "method": {"name": "r²SCAN", "program": "The DFT code and BoltzTraP2 26.3.1", "known_error": "In our tests on 28 metals, its plasma frequencies missed the measured ones by 13% in the median and were mostly too high, most of all in the magnets Fe and FeSn, at 1.7 and 2.6 times the measured."}, "notes": ["BoltzTraP2 interpolated the bands from 1870 irreducible k-points. The sums over the Fermi surface are at 300 K, without spin–orbit coupling. The plasma frequency is Drude's, unscreened. All electrons are taken to have one mean free path λ, which isn't calculated. Correlations that make electrons heavier are left out."], "structure": {"cell": {"a": 4.88, "b": 21.511, "c": 6.741}, "sites": [["Ca", "4c", 0, 0.2719, 0.25], ["La", "4c", 0, 0.5762, 0.25], ["Sn", "4a", 0, 0, 0], ["Sn", "4c", 0, 0.4217, 0.25], ["Sn", "8f", 0, 0.1508, 0.526]], "relaxed_in": "r²SCAN", "starting_structure": "a calculated one from the Alexandria database"}, "values": {"plasma_frequency_eV": 3.22, "rms_fermi_velocity_1e5_m_per_s": 4.81, "resistivity_times_mean_free_path_1e-16_ohm_m2": 24.6, "lowest_plasma_frequency_eV": 2.55, "highest_plasma_frequency_eV": 3.81, "resistivity_times_mean_free_path_along_best_axis_1e-16_ohm_m2": 18.1, "resistivity_times_mean_free_path_along_worst_axis_1e-16_ohm_m2": 36.9}, "ground_state": {"method": "r²SCAN", "program": "dft", "energy_above_hull_meV_per_atom": 81, "magnetic_order": "none"}, "notes_on_the_results": {"notes": ["The plasma frequency is 3.81 eV along c, 3.19 along a and 2.55 along b, with a root mean square of 3.22. On their own k-mesh, these sums have 0.51 states per eV and atom at the Fermi level.", "The resistivity times λ is 18.1 × 10⁻¹⁶ Ω m² along c, 25.3 along a and 36.9 along b, with a harmonic mean of 24.6."]}, "run_times": {"this_property": ["r²SCAN single point with band energies, 9 runs (12 atoms, 120 k-points): from 10 s (bands at 51 k-points) to 87 s (bands at 1,870 k-points) on 16 vCPUs, summing to 5.3 min.", "BoltzTraP2, band interpolation and Boltzmann transport, 5 runs (12 atoms): from 4 s (6 bands, 51 irreducible k-points) to 29 s (7 bands, 1,870 irreducible k-points) on 4 vCPUs (AMD EPYC), summing to 53 s.", "Together these used 88 vCPU-minutes."]}}